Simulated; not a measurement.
{"formula": "Pr(HSeO3)(SeO3)", "space_group": "Pca2_1", "property": "band gap", "method": {"name": "HSE06, without phonons or spin–orbit coupling", "program": "our DFT code", "known_error": "In our tests on crystals other than halides to which it gave 4 to 6 eV, HSE06 missed 14 measured band gaps by 0.4 eV on average, nearly always too narrow, and 28 edges of absorption by as much, either way."}, "notes": ["Real 4f levels can lie within the gap, and absorb light below it.", "The remaining notes are on the crystal's structure and ground state.", "Pr is calculated as trivalent, with its 4f electrons held in the core, so their moment and levels are left out. Its PAW file is pslibrary's, regenerated with an added f projector that was set by agreement with VASP.", "Pr's filled 4f level can really lie above the anions' bands, and narrow the gap greatly. Pr₂O₃'s measured optical gap is 3.9 eV (quoted by Boust et al., arXiv:2110.00400), while in our test HSE06 gave 5.3 with Pr's 4f shell frozen."], "values": {"band_gap_eV": 5.17, "gap_type": "direct", "valence_top_at": "Γ", "conduction_bottom_at": "Γ", "least_direct_gap_eV": 5.17}, "structure": {"cell": {"a": 8.403, "b": 7.057, "c": 18.607}, "sites": [["Pr", "4a", 0.051, 0.0785, 0], ["Pr", "4a", 0.1534, 0.5764, 0.0854], ["H", "4a", 0.0921, 0.2766, 0.8024], ["H", "4a", 0.1646, 0.2014, 0.2864], ["Se", "4a", 0.0974, 0.4302, 0.4433], ["Se", "4a", 0.1325, 0.5586, 0.7375], ["Se", "4a", 0.1699, 0.9154, 0.3461], ["Se", "4a", 0.1952, 0.0624, 0.6411], ["O", "4a", 0.0164, 0.1418, 0.6133], ["O", "4a", 0.0038, 0.1913, 0.8652], ["O", "4a", 0.0401, 0.73, 0.9726], ["O", "4a", 0.0742, 0.5971, 0.5105], ["O", "4a", 0.0872, 0.5282, 0.6503], ["O", "4a", 0.0796, 0.1178, 0.3057], ["O", "4a", 0.1714, 0.3191, 0.7638], ["O", "4a", 0.17, 0.2267, 0.113], ["O", "4a", 0.1803, 0.6311, 0.2255], ["O", "4a", 0.2072, 0.992, 0.4296], ["O", "4a", 0.2187, 0.9023, 0.5709], ["O", "4a", 0.2241, 0.356, 0.9733]], "relaxed_in": "r²SCAN+rVV10", "starting_structure": "a calculated one from the Materials Project"}, "ground_state": {"method": "r²SCAN+rVV10", "program": "our DFT code", "energy_above_hull_meV_per_atom": 0, "band_gap_eV": 4.14, "magnetic_order_without_4f_moments": "none"}, "run_times": {"this_property": ["Our DFT code, HSE06 single point with band energies (80 atoms, 4 k-points, bands at 6 k-points): 13 min on 32 vCPUs (Intel Xeon)."]}}